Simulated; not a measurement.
{"subject": "Diffusion of one Sb adatom on Ir(110)", "series": ["Adatoms on Ir(110), in which the adatom changes", "Sb adatoms on metals' fcc (110) faces, in which the substrate's metal changes"], "substrate": "The cell has Ir₈₄ and one adatom, in 10.83 × 11.49 Å at 90°, and is 23.6 Å high. It was cut from the fcc crystal (a = 3.830 Å in PBEsol), with close-packed rows along x, and its lowest 36 atoms are held. The clean slab was relaxed in each semilocal method, also from one random shake, which found nothing lower by over 0.02 eV. No other reconstruction was tried, whatever the real face does.", "method": {"PBEsol": "Plane-wave PAW in the DFT code, with a cutoff of 420 eV (the middle of a smooth one), 3 × 3 k-points centred on Γ, Gaussian smearing of 0.15 eV extrapolated to zero, and a dipole correction. Sites and saddles were run without spin, unless a test of each found a lower magnetic state. Each site and saddle is converged to 0.03 eV/Å on DFT's own forces, and each saddle's DFT curvature along its path is negative or nearly zero, unless a doubt says otherwise. Forces had an SCF tolerance of 1e-6 eV an atom, which is looser than the default. Each energy had the default, and the program's search for lower electronic states. In a magnetic slab that search keeps the order of the slab's moments.", "r²SCAN+rVV10": "Converged in the same way at its own lattice constant (+0.1%), with a cutoff of 570 eV. Its points began at PBEsol's, and it had no search of its own for other sites or paths.", "RPBE": "Converged in the same way at its own lattice constant (+1.5%), with a cutoff of 420 eV. Its points began at PBEsol's, and it had no search of its own for other sites or paths.", "search": "The learned potential PET-MAD-S v1.6.0, corrected to this case's 25 PBEsol points, proposed the structures. From 9 unlike places it found 1 site and traced 2 paths between sites, and 2 exchanges with one surface atom, of which DFT followed the lowest if it came within about 0.6 eV of the hops. Every energy here is DFT's, but which sites a saddle joins, and the stability of each point in other directions, rest on that corrected potential.", "left_out": "The energies have no zero-point or thermal part, and no spin–orbit coupling. The cell is neutral, and the surface has no defects but those named."}, "known_errors": ["Against 87 measured barriers on flat faces, mostly of metals, r²SCAN+rVV10's median error is 26% (0.08 eV), more often too high than too low, which misses our mark of 20%. Between cases that share an adatom or a substrate and differ by over 0.1 eV, it has the right order in 169 of 186 pairs, with a mean error of 47% of the mean difference. The measurements have errors too, and those of different laboratories sometimes differ severalfold. On the 67 that all three have, the median errors are 25% in r²SCAN+rVV10, 26% in PBEsol and 19% in RPBE.", "Against 26 measured adsorption energies of metal atoms, nearly all on metals, r²SCAN+rVV10's median error is 26% (0.53 eV; always guessing the measured median gives 15%), and it binds too strongly in 21. That misses our mark of 10%.", "A harder search from other starts, begun on another potential, was made for 24 random cases of this sort. It changed none of 31 barriers by over 0.03 eV, and 2 more had a value in only one of the searches. Rearranged structures are only met by chance, and it met one over 0.1 eV below the usual search's lowest in 1 of those cases. In one its lowest site was 1.6 eV (20%) higher.", "In 15 random cases on flat metals, two more layers with a finer k-mesh and more vacuum changed barriers by a mean of 0.01 eV (2% of their mean size) and at most 0.03 eV, and adsorption energies by a mean of 0.04 eV (1% or less of their mean size) and at most 0.14 eV. In 1 case the larger cell gave no barrier. In one more the two cells' lowest sites were unlike structures, 2.8 eV apart.", "In 11 random cases on flat metals, a wider cell changed barriers by a mean of 0.01 eV (3% of their mean size) and at most 0.07 eV, and adsorption energies by a mean of 0.04 eV (1% of their mean size) and at most 0.11 eV. In one more the two cells' lowest sites were unlike structures, 1.1 eV apart."], "meanings": "An adsorption energy is from the clean slab and the free atom, and is negative where the atom binds. A barrier for hopping is the highest saddle on the lowest route that was found from the adatom's lowest site to a copy of it, less that site's energy. A structure counts as rearranged, and not as a site, if an atom of the slab has left its place, or if the adatom lies over 2 Å below where it would touch the slab from above (by covalent radii). In an exchange the adatom takes a surface atom's place, and that atom becomes the adatom. Its barrier also counts from the lowest site.", "doubts": ["Some of these results are doubtful; see the notes after them."], "energies_eV": {"barrier for hopping, in the easiest direction": {"PBEsol": 0.667, "r²SCAN+rVV10": 0.675, "RPBE": 0.58}, "barrier for hopping, in any other direction": {"PBEsol": 1.383, "r²SCAN+rVV10": 1.293, "RPBE": 1.101}, "barrier for exchange with a surface atom": {"PBEsol": 1.697, "r²SCAN+rVV10": 1.654, "RPBE": 1.472}, "adsorption energy": {"PBEsol": -5.934, "r²SCAN+rVV10": -5.692, "RPBE": -4.747}, "energy after an exchange, from the adatom's lowest site": {"PBEsol": 1.537}}, "agreement_between_methods": ["The barrier for hopping spans 0.095 eV among these 3 methods, or 15% of their mean size.", "The adsorption energy spans 1.187 eV among these 3 methods, or 22% of their mean size.", "Of the easiest hop and exchange, the easiest hop is lower in PBEsol, r²SCAN+rVV10 and RPBE.", "They agree on the sign of each energy that more than one of them gives."], "rates_per_second": {"about": "At 25, 100, 250 and 400 °C, for crossing one copy of that saddle from the site that its barrier counts from, by transition-state theory with no tunnelling or recrossing. Every method takes PBEsol's prefactors, which treat the adatom alone, on a held slab, as a quantum harmonic oscillator. The prefactors haven't been checked against measurements, and an error of 0.1 eV in a barrier changes a rate 49-fold at 25 °C and 5.6-fold at 400 °C.", "hopping, in the easiest direction": {"prefactor": "1.4e12, 1.4e12, 1.4e12, 1.4e12 (from vibrations of 2.1, 3.2 and 4.5 THz at the site, and 4.6 and 4.7 THz across the saddle)", "PBEsol": "7.5e0, 1.4e3, 5.3e5, 1.4e7", "r²SCAN+rVV10": "5.5e0, 1.1e3, 4.5e5, 1.3e7", "RPBE": "2.2e2, 2.1e4, 3.7e6, 6.5e7", "fastest_over_slowest": "40, 19, 8.2, 5.1"}, "hopping, in any other direction": {"prefactor": "1.5e12, 1.5e12, 1.5e12, 1.5e12 (from vibrations of 2.1, 3.2 and 4.5 THz at the site, and 3.5 and 5.8 THz across the saddle)", "PBEsol": "6.3e-12, 3.2e-7, 7.2e-2, 6.7e1", "r²SCAN+rVV10": "2.1e-10, 5.2e-6, 5.3e-1, 3.2e2", "RPBE": "3.7e-7, 2.0e-3, 3.8e1, 8.7e3", "fastest_over_slowest": "5.8e4, 6.4e3, 5.2e2, 1.3e2"}, "exchange with a surface atom": {"prefactor": "1.4e12, 1.4e12, 1.4e12, 1.4e12 (assumed to be that for hopping in the easiest direction, so these rates may be tenfold off or more)", "PBEsol": "2.9e-17, 1.7e-11, 6.4e-5, 2.8e-1", "r²SCAN+rVV10": "1.6e-16, 6.5e-11, 1.7e-4, 5.9e-1", "RPBE": "1.9e-13, 1.9e-8, 9.4e-3, 1.4e1", "fastest_over_slowest": "6.4e3, 1.1e3, 1.5e2, 48"}}, "routes_in_PBEsol": {"barrier for hopping, in the easiest direction": "The route runs along the close-packed rows. On the corrected potential the route has 1 move, of 2.7 Å, and advances by (-2.7, 0.0) Å.", "barrier for hopping, in any other direction": "The route runs across the close-packed rows. On the corrected potential the route has 1 move, of 3.8 Å, and advances by (0.0, 3.8) Å.", "barrier for exchange with a surface atom": "On the corrected potential the Ir atom that is pushed out ends 4.8 Å from where the adatom was, across the close-packed rows."}, "sites_and_saddles_in_PBEsol": {"lowest site": {"place": "a hollow of the trough", "nearest_neighbours_A": "1 Ir at 2.74, 4 Ir at 2.76", "height_over_the_clean_slab's_outermost_atom_A": 1.47, "most_displaced_atom_of_the_slab": "Ir, by 0.10 Å", "adatom's_Bader_charge_e": 0.47, "adatom's_Hirshfeld_moment_muB": 0.0, "change_in_the_work_function_eV": -0.1, "atoms_around_the_adatom_A": "Sb 0.00 0.00 0.00; Ir 0.00 0.00 -2.74; Ir 1.37 1.92 -1.43; Ir -1.37 1.92 -1.43; Ir 1.37 -1.93 -1.43; Ir -1.37 -1.93 -1.43; Ir -2.73 0.00 -2.64; Ir 2.73 0.00 -2.64"}, "saddle of the hop in the easiest direction": {"energy_over_the_lowest_site_eV": 0.667, "place": "a long bridge, in the trough", "nearest_neighbours_A": "2 Ir at 2.54", "height_over_the_clean_slab's_outermost_atom_A": 1.61, "most_displaced_atom_of_the_slab": "Ir, by 0.07 Å", "adatom's_Bader_charge_e": 0.55, "adatom's_Hirshfeld_moment_muB": 0.0, "change_in_the_work_function_eV": -0.16, "adatom's_rough_share_of_the_motion_along_the_path": 0.97, "atoms_around_the_adatom_A": "Sb 0.00 0.00 0.00; Ir 0.00 -1.99 -1.59; Ir 0.00 1.99 -1.59; Ir 1.36 0.00 -2.81; Ir -1.36 0.00 -2.81; Ir 2.73 -1.93 -1.59; Ir -2.73 -1.93 -1.59; Ir 2.73 1.93 -1.59; Ir -2.73 1.93 -1.59"}, "saddle of the hop in another direction": {"energy_over_the_lowest_site_eV": 1.383, "place": "a short bridge, on a row", "nearest_neighbours_A": "2 Ir at 2.51", "height_over_the_clean_slab's_outermost_atom_A": 2.12, "most_displaced_atom_of_the_slab": "Ir, by 0.13 Å", "adatom's_Bader_charge_e": 0.48, "adatom's_Hirshfeld_moment_muB": 0.0, "change_in_the_work_function_eV": -0.22, "adatom's_rough_share_of_the_motion_along_the_path": 1.0, "atoms_around_the_adatom_A": "Sb 0.00 0.00 0.00; Ir 1.45 0.00 -2.04; Ir -1.45 0.00 -2.04; Ir 0.00 -1.91 -3.32; Ir 0.00 1.92 -3.32; Ir 1.35 -3.83 -2.12; Ir -1.35 -3.83 -2.12; Ir 1.35 3.83 -2.12; Ir -1.35 3.83 -2.12; Ir 4.08 0.00 -2.13; Ir -4.08 0.00 -2.13"}, "saddle of the exchange": {"energy_over_the_lowest_site_eV": 1.697, "nearest_neighbours_A": "1 Ir at 2.66, 1 Ir at 2.72, 1 Ir at 2.75, 1 Ir at 2.79", "height_over_the_clean_slab's_outermost_atom_A": 0.84, "most_displaced_atom_of_the_slab": "Ir, by 2.30 Å, with its neighbours 1 Ir at 2.48, 1 Ir at 2.50, 1 Sb at 2.66, 1 Ir at 2.67, 1 Ir at 2.86 Å", "adatom's_Bader_charge_e": 0.6, "adatom's_Hirshfeld_moment_muB": 0.0, "change_in_the_work_function_eV": -0.11, "adatom's_rough_share_of_the_motion_along_the_path": 0.56, "atoms_around_the_adatom_A": "Sb 0.00 0.00 0.00; Ir -1.37 -2.26 0.30; Ir 1.18 1.27 -2.09; Ir 2.55 -0.64 -0.83; Ir -1.56 1.20 -1.98; Ir -3.00 -0.73 -0.80; Ir -0.20 3.15 -0.82; Ir 1.16 -2.54 -2.06; Ir -0.21 -0.66 -3.44; Ir -1.55 -2.57 -2.15; Ir 2.51 3.19 -0.84"}, "end of the exchange": {"energy_over_the_lowest_site_eV": 1.537, "nearest_neighbours_A": "2 Ir at 2.68, 1 Ir at 2.81, 1 Ir at 2.82, 1 Ir at 2.90, 1 Ir at 3.05, 1 Ir at 3.07, 1 Ir at 3.11", "height_over_the_clean_slab's_outermost_atom_A": 0.51, "most_displaced_atom_of_the_slab": "Ir, by 2.73 Å, with its neighbours 1 Ir at 2.49, 1 Ir at 2.54, 1 Ir at 2.56, 1 Sb at 2.68, 1 Ir at 2.74 Å", "place": "in the place of the atom that it pushed out", "adatom's_Bader_charge_e": 0.69, "adatom's_Hirshfeld_moment_muB": 0.0, "change_in_the_work_function_eV": -0.12, "atoms_around_the_adatom_A": "Sb 0.00 0.00 0.00; Ir -1.75 -1.89 0.74; Ir 2.64 -0.01 -0.48; Ir 1.17 -1.91 -1.71; Ir 1.18 1.91 -1.71; Ir -1.55 1.83 -1.63; Ir -3.01 -0.09 -0.44; Ir -1.57 -1.95 -1.79; Ir -0.20 -0.03 -3.10; Ir -0.20 -3.80 -0.47; Ir -0.20 3.81 -0.51; Ir 2.50 -0.02 -3.11"}}, "clean_surface": {"work_function_eV": {"PBEsol": 5.07, "r²SCAN+rVV10": 5.05, "RPBE": 4.83}, "top_layer's_d_band_centre_from_the_Fermi_level_eV": {"PBEsol": {"Ir": -2.09}}, "largest_Hirshfeld_moment_of_an_atom_muB": {"PBEsol": 0.0, "r²SCAN+rVV10": 0.41, "RPBE": 0.0}}, "free_atom": {"moment_muB": {"PBEsol": 3.0, "r²SCAN+rVV10": 3.0, "RPBE": 3.0}}, "notes_on_the_results": {"doubts": ["For the lowest site, saddle of the hop in the easiest direction, saddle of the hop in another direction, saddle of the exchange and clean slab, the program warned in r²SCAN+rVV10 that it couldn't confirm the electronic state as the lowest.", "The clean slab is magnetic in r²SCAN+rVV10 (up to 0.41 μB on an atom), but not in PBEsol and RPBE. That magnetism may be an error of the functional, which its values then carry."]}, "run_times": ["r²SCAN+rVV10 relaxation of a bulk metal in the DFT code (1 atoms): 12 s on 8 vCPUs (AMD EPYC).", "r²SCAN+rVV10 relaxation of a clean slab (84 atoms): 2,723 s on 16 vCPUs (AMD EPYC).", "PBEsol relaxation of a bulk metal in the DFT code (1 atoms): 8 s on 8 vCPUs (AMD EPYC).", "PBEsol relaxation of a clean slab, 2 runs (84 atoms): 101 to 340 s each on 16 vCPUs (AMD EPYC).", "search for sites and paths on the learned potential PET-MAD-S v1.6.0 (85 atoms): 304 s on 8 vCPUs (AMD EPYC).", "PBEsol single points that steer the search in the DFT code, 3 runs (85 atoms): 13 to 21 s each on one H100.", "search for sites and paths on the learned potential PET-MAD-S v1.6.0, corrected to the DFT points so far, 2 runs (85 atoms): 278 to 454 s each on 8 vCPUs (AMD EPYC, Intel Xeon).", "PBEsol points that settle a minimum, and its search for lower states, in the DFT code, 2 runs (85 atoms): 36 to 38 s each on one H100.", "PBEsol points that settle a saddle, and its search for lower states, in the DFT code, 3 runs (85 atoms): 34 to 59 s each on one H100.", "PBEsol single point of a clean slab, with the search for lower states, in the DFT code (84 atoms): 331 s on 16 vCPUs (AMD EPYC).", "PBEsol states of a free atom in the DFT code (1 atoms): 12 s on 8 vCPUs (AMD EPYC).", "PBEsol single points for the adatom's vibrations in the DFT code, 3 runs (85 atoms): 20 to 43 s each on one H100.", "r²SCAN+rVV10 single point of a clean slab, with the search for lower states, in the DFT code (84 atoms): 2,561 s on 16 vCPUs (AMD EPYC).", "r²SCAN+rVV10 states of a free atom in the DFT code (1 atoms): 58 s on 8 vCPUs (AMD EPYC).", "r²SCAN+rVV10 points that settle a minimum, and its search for lower states, in the DFT code (85 atoms): 98 s on one H100.", "r²SCAN+rVV10 points that settle a saddle, and its search for lower states, in the DFT code, 3 runs (85 atoms): 108 to 137 s each on one H100.", "RPBE relaxation of a bulk metal in the DFT code (1 atoms): 9 s on 8 vCPUs (AMD EPYC).", "RPBE relaxation of a clean slab, 2 runs (84 atoms): 121 to 388 s each on 16 vCPUs (AMD EPYC).", "RPBE single point of a clean slab, with the search for lower states, in the DFT code (84 atoms): 353 s on 16 vCPUs (AMD EPYC).", "RPBE states of a free atom in the DFT code (1 atoms): 14 s on 8 vCPUs (AMD EPYC).", "RPBE points that settle a minimum, and its search for lower states, in the DFT code (85 atoms): 30 s on one H100.", "RPBE points that settle a saddle, and its search for lower states, in the DFT code, 3 runs (85 atoms): 35 to 41 s each on one H100."]}